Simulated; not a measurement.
{"formula": "TaAg2Au8", "space_group": "Immm", "property": "relaxed structure and formation energy", "method": {"name": "r²SCAN", "program": "our DFT code", "known_error": "On alloys and other crystals with few anions or none in our tests, it missed measured formation enthalpies by 0.05 eV per atom and volumes by 1.5% on average. Its competing phases and elements may have used any of our builds. Put on one zero, their energies agreed within 0.13 meV per atom in nine of ten, but about one magnetic run in fifty ended in another state."}, "notes": ["A learned potential took the relaxation's first steps, and DFT finished it. No distortion of lower symmetry was looked for, except any that an order of spins or orbitals brings, so the crystal may be unstable against one.", "The values with spin–orbit coupling rest on a further run, with no atom moved. All the others leave it out. In our tests on six compounds, our DFT code and VASP differed by 0.01 eV per atom on average in the coupling's effect on the formation energy.", "The hull is built from a list of measured and predicted phases of these elements, in the same method. Most of those were relaxed by a learned potential and then loosely by DFT, which in a few left the potential's cell as it was.", "In our tests the cohesive energies of 22 transition metals missed by 0.4 eV per atom on average, and a compound carries its elements' errors in proportion.", "The states at the Fermi level are averaged over about 0.1 eV.", "A label such as Au1 counts that element's sites, in the structure's order.", "The formation energy is relative to bcc Ta, fcc Ag and fcc Au.", "Our list of phases has no other structure of this formula, so none was compared."], "structure": {"cell": {"a": 4.039, "b": 8.654, "c": 11.559}, "sites": [["Ta", "2a", 0, 0, 0], ["Ag", "4i", 0, 0, 0.36], ["Au", "4h", 0, 0.267, 0.5], ["Au", "4j", 0.5, 0, 0.1755], ["Au", "8l", 0, 0.2465, 0.1642]], "relaxed_in": "r²SCAN", "before_relaxation": {"source": "a calculated one from the Alexandria database", "space_group": "Immm", "cell": {"a": 4.084, "b": 8.292, "c": 12.297}, "sites": [["Ta", "2a", 0, 0, 0], ["Ag", "4i", 0, 0, 0.3436], ["Au", "4h", 0, 0.2572, 0.5], ["Au", "4j", 0.5, 0, 0.1685], ["Au", "8l", 0, 0.2507, 0.1615]]}}, "values": {"formation_energy_eV_per_atom": 0.028, "energy_above_hull_meV_per_atom": 98, "cohesive_energy_eV_per_atom": 3.71, "band_gap_eV": 0.0, "states_at_fermi_level_per_eV_per_atom": 0.39, "unenhanced_sommerfeld_coefficient_mJ_per_K2_per_mol_of_atoms": 0.92, "density_g_per_cm3": 16.21, "volume_Å3_per_atom": 18.36, "magnetic_order": "none", "formation_energy_with_spin_orbit_eV_per_atom": 0.014, "band_gap_with_spin_orbit_eV": 0.0, "states_at_fermi_level_with_spin_orbit_per_eV_per_atom": 0.41, "dimensions_of_bonding": 3, "is_polar": false, "nearest_neighbours_Å": {"Au–Au": 2.77, "Ag–Au": 2.82, "Ta–Au": 2.85}, "neighbours": {"Ta": "12 Au (4 at 2.85 and 8 at 2.86 Å) [cuboctahedron]", "Ag": "10 Au at 2.82 to 3.11 Å and 1 Ag at 3.24 Å", "Au1": "6 Au (4 at 2.77 and 2 at 2.86 Å), 2 Ag at 2.82 Å and 2 Ta at 2.85 Å", "Au2": "8 Au (2 at 2.86, 2 at 2.87 and 4 at 2.94 Å), 2 Ta at 2.86 Å and 2 Ag at 2.94 Å [cuboctahedron]", "Au3": "7 Au at 2.77 to 2.94 Å, 1 Ta at 2.86 Å and 3 Ag (2 at 2.99 and 1 at 3.11 Å)"}, "lowest_mixture_of_other_formulas": [{"formula": "AgAu3", "space_group": "Pm-3m", "share_of_atoms": 0.727, "formation_energy_eV_per_atom": -0.06, "structure_is_from": "the Materials Project"}, {"formula": "TaAu4", "space_group": "I4/mmm", "share_of_atoms": 0.182, "formation_energy_eV_per_atom": -0.062, "structure_is_from": "Alexandria"}, {"formula": "Ta3Au2", "space_group": "I4/mmm", "share_of_atoms": 0.091, "formation_energy_eV_per_atom": -0.172, "structure_is_by_analogy": true}], "energy_above_that_mixture_meV_per_atom": 98}, "notes_on_the_results": {"notes": ["No lower state came from starting with parallel or opposed spins."]}, "run_times": {"relaxation_and_ground_state": ["The learned potential PET-MAD, first guess at the structure, which DFT may not use (11 atoms): 14 s on 4 vCPUs (AMD EPYC).", "Our DFT code, r²SCAN single point, 7 runs (11 atoms): from 15 s (192 k-points, light settings) to 40 s (432 k-points) on 4 vCPUs (Intel Xeon), summing to 3.0 min.", "Our DFT code, r²SCAN single point, 3 runs (22 atoms, spin-polarised, light settings): from 30 s (80 k-points) to 37 s (96 k-points) on 16 vCPUs (Intel Xeon), summing to 97 s.", "Our DFT code, r²SCAN relaxation (11 atoms, 288 k-points, 8 steps): 14 s on 16 vCPUs (AMD EPYC).", "Our DFT code, r²SCAN single point with band energies (11 atoms, 288 k-points, bands at 193 k-points): 20 s on 16 vCPUs (Intel Xeon).", "Our DFT code, r²SCAN single point with density of states (11 atoms, 128 k-points, 1,024-point k-mesh for the density of states): 19 s on 16 vCPUs (Intel Xeon).", "Our DFT code, r²SCAN+SOC single point with density of states (11 atoms, 128 k-points, 1,024-point k-mesh for the density of states): 2.4 min on 16 vCPUs (Intel Xeon).", "Together these used 91 vCPU-minutes."]}}